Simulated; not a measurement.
{"formula": "Mg8Au2Ga", "space_group": "C2/m", "property": "electric field gradients and quadrupole couplings", "method": {"name": "r²SCAN", "program": "dft", "known_error": "These runs use's own PAW data, which differ from the ground state's."}, "notes": ["The gradients are for atoms at rest. Vzz is the tensor's principal value of largest size. A coupling is the size of eQVzz/h, for the isotope's tabulated quadrupole moment Q (Stone, IAEA, INDC(NDS)-0833, 2021). A site's number counts its element's sites in the structure's order.", "Spin–orbit coupling is left out, which can move the gradients at and beside Au. In our tests it moved some heavy elements' by next to nothing, and Bi's in Bi₂Se₃ by over half."], "caution": "Some of these results are doubtful; see the notes after them.", "structure": {"cell": {"a": 15.653, "b": 4.57, "c": 6.683, "beta": 113.84}, "sites": [["Mg", "4i", 0.1029, 0, 0.4481], ["Mg", "4i", 0.1707, 0, 0.9383], ["Mg", "4i", 0.3088, 0, 0.722], ["Mg", "4i", 0.4772, 0, 0.2326], ["Au", "4i", 0.3232, 0, 0.3259], ["Ga", "2a", 0, 0, 0]], "relaxed_in": "r²SCAN", "starting_structure": "a calculated one from the Alexandria database"}, "values": {"sites": {"Mg1": {"Vzz_1e21_V_per_m2": 2.5, "asymmetry": 0.21, "isotope": "25Mg", "quadrupole_coupling_size_MHz": 12.0, "highest_NQR_line_MHz": 3.57}, "Mg2": {"Vzz_1e21_V_per_m2": -0.51, "asymmetry": 0.65, "isotope": "25Mg", "quadrupole_coupling_size_MHz": 2.47, "highest_NQR_line_MHz": 0.693}, "Mg3": {"Vzz_1e21_V_per_m2": -1.01, "asymmetry": 0.67, "isotope": "25Mg", "quadrupole_coupling_size_MHz": 4.85, "highest_NQR_line_MHz": 1.36}, "Mg4": {"Vzz_1e21_V_per_m2": -0.78, "asymmetry": 0.91, "isotope": "25Mg", "quadrupole_coupling_size_MHz": 3.76, "highest_NQR_line_MHz": 1.01}, "Au": {"Vzz_1e21_V_per_m2": 5.87, "asymmetry": 0.61, "Vzz_axis": "towards a neighbouring Mg", "isotope": "197Au", "quadrupole_coupling_size_MHz": 77.6, "highest_NQR_line_MHz": 41.2}, "Ga": {"Vzz_1e21_V_per_m2": -3.64, "asymmetry": 0.52, "isotope": "69Ga", "quadrupole_coupling_size_MHz": 15.1, "highest_NQR_line_MHz": 7.87}}}, "ground_state": {"method": "r²SCAN", "program": "dft", "energy_above_hull_meV_per_atom": 30, "magnetic_order": "none"}, "notes_on_the_results": {"notes": ["At Au, a coarser mesh of k-points changes the gradient by 11%.", "By Löwdin's projections in the DFT code, Au's d orbitals hold 9.81 electrons, and dxy + dx²−y² − (dxz + dyz)/2 − dz² is −0.01, with z along the axis of Vzz. These counts move charge from anions to cations, so they compare only between sites with like neighbours, and to about 0.03 electron. A positive imbalance makes Vzz more positive, but uneven p orbitals, which aren't counted, often outweigh it.", "The gradient at Au is less sure than the known error says. Those of linear gold(I) were 11 to 38% too small, and those of square-planar gold(III) up to 1.9 mm/s off, most of all where the measured one is near zero.", "At Mg1, Mg2, Mg3, Mg4 and Ga, a coarser mesh of k-points may change the gradient by up to a quarter, or by 0.04 × 10²¹ V/m² where it is small.", "Where the asymmetry is near 1, Vzz's sign and axis say little."]}, "run_times": {"this_property": ["r²SCAN single point with electric field gradients (11 atoms, 960 k-points): 7.5 min on 4 vCPUs (Intel Xeon).", "r²SCAN single point with electric field gradients on a coarser k-mesh as a check (11 atoms, 432 k-points): 1.9 min on 4 vCPUs (Intel Xeon).", "r²SCAN single point (11 atoms, 432 k-points): 16 s on 16 vCPUs (AMD EPYC).", "Together these used 42 vCPU-minutes."]}}